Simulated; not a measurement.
{"formula": "LuCoC2", "space_group": "Amm2", "property": "relaxed structure and ground state", "method": {"name": "r²SCAN+rVV10", "program": "dft", "in_general": "The crystal is relaxed with density functional theory in a plane-wave PAW code, using r²SCAN+rVV10, with spin. That is r²SCAN, a meta-GGA functional, with the nonlocal rVV10 term for dispersion forces. DFT starts from a learned potential's guess (PET-MAD or PET-OMat) where that lies near the starting structure, and from the starting structure too where the guess goes far. A few collinear magnetic orders are tried wherever a moment survives, and the relaxation keeps the starting symmetry unless such an order lowers it. All this is at 0 K, for perfectly ordered crystals, without zero-point energy, spin–orbit coupling or a Hubbard U.", "caveats": ["r²SCAN puts the magnetic metals Cr, Fe and Co too low in energy beside many of their compounds, so one that has been made can seem unstable, most of all where that element is among its competing phases. In our tests, the formation energies of CoSb, Co₂P, Zr₂Co, HfCo₂, FeGe, FeSi and Cr₃Si lay about 0.1 to 0.2 eV per atom above measured ones, but those of Pt's alloys with Cr or Fe (CrPt₃, FePt, FePt₃ and Fe₃Pt) lay about as far below."]}, "notes": ["r²SCAN puts the magnetic metals Cr, Fe and Co too low in energy beside many of their compounds, so one that has been made can seem unstable, most of all where that element is among its competing phases. In our tests, the formation energies of CoSb, Co₂P, Zr₂Co, HfCo₂, FeGe, FeSi and Cr₃Si lay about 0.1 to 0.2 eV per atom above measured ones, but those of Pt's alloys with Cr or Fe (CrPt₃, FePt, FePt₃ and Fe₃Pt) lay about as far below."], "structure": {"cell": {"a": 3.413, "b": 4.436, "c": 5.9}, "sites": [["Lu", "2a", 0, 0, 0], ["Co", "2b", 0.5, 0, 0.3837], ["C", "4e", 0.5, 0.1552, 0.693]], "relaxed_in": "r²SCAN+rVV10", "starting_structure": "a calculated one from the Materials Project", "before_relaxation": {"space_group": "Amm2", "cell": {"a": 3.413, "b": 4.445, "c": 5.909}, "sites": [["Lu", "2a", 0, 0, 0], ["Co", "2b", 0.5, 0, 0.3832], ["C", "4e", 0.5, 0.1548, 0.6931]]}}, "values": {"volume_Å3_per_atom": 11.17, "density_g_per_cm3": 9.59, "formation_energy_eV_per_atom": -0.397, "cohesive_energy_eV_per_atom": 6.65, "band_gap_eV": 0.0, "magnetic_order": "none"}, "notes_on_the_results": {"notes": ["Relaxed LuCoC₂: space group Amm2, 4 atoms in the primitive cell, 11.17 Å³ per atom, 9.59 g/cm³", "Neighbours: Lu has 8 C (4 at 2.56 and 4 at 2.58 Å) and 6 Co (2 at 2.84 and 4 at 2.88 Å). Co has 4 C (2 at 1.90 and 2 at 1.95 Å) and 6 Lu (2 at 2.84 and 4 at 2.88 Å). C has 1 C at 1.38 Å, 2 Co at 1.90 and 1.95 Å and 4 Lu (2 at 2.56 and 2 at 2.58 Å). The shortest Lu–Lu distance is 3.41 Å and Co–Co 3.41 Å.", "Formation energy: −0.397 eV per atom, from hcp Lu (space group P6_3/mmc, ferromagnetic in r²SCAN+rVV10, unlike the real metal; the moments lower it by about 25 meV per atom), ferromagnetic fcc Co (space group Fm-3m, lower in r²SCAN+rVV10 than its usual form) and graphite (space group P6_3/mmc).", "Magnetism: no moments. No lower state came from starting with parallel or opposed spins.", "Band gap (r²SCAN+rVV10): none, so it is a metal. The density of states at the Fermi level, averaged over about 0.1 eV, is 0.38 per eV per atom."]}, "run_times": {"this_calculation": ["r²SCAN+rVV10 single point, 10 runs: from 7 s (4 atoms, 640 k-points, light settings) to 16 s (8 atoms, 320 k-points, spin-polarised, light settings) on 4 vCPUs (AMD EPYC), summing to 98 s.", "r²SCAN+rVV10 single point (8 atoms, 320 k-points, spin-polarised, light settings): 12 s on 16 vCPUs (AMD EPYC).", "r²SCAN+rVV10 relaxation (4 atoms, 900 k-points, 6 steps): 12 s on 4 vCPUs (AMD EPYC).", "r²SCAN+rVV10 relaxation (4 atoms, 4,500 k-points, 5 steps): 21 s on 16 vCPUs (AMD EPYC).", "r²SCAN+rVV10 single point with band energies (4 atoms, 972 k-points, bands at 726 k-points): 8 s on 16 vCPUs (AMD EPYC).", "Together these used 18 vCPU-minutes."]}}